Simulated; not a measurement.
{"series": "the dangling bonds of one stack, in a stack of HfO₂/SiO₂ on Si(110)", "what_changes": "its site", "about": "These values are gathered from the members' own records, and the series may have further members that aren't given here. A pair of members is compared in the methods that have both. The methods disagree on it if two put it in opposite orders, each by more than any stated margin, and it's otherwise too close to tell if one is within that margin. Signs are counted likewise. A percentage is null where the mean size is within the margin. Agreement between methods doesn't show that they're right.", "quantities": [{"quantity": "the level +1/0, in eV over the valence edge of Si", "methods_and_checks": ["Plane-wave PAW DFT, with waves that fade out about a cutoff of 510 eV and end at 561, the one k-point (¼, ¼, ¼) and 0.01 eV of Gaussian smearing. The meta-GGA r²SCAN and the screened hybrid HSE06 each relaxed all the atoms, at a fixed lattice. Each cell is a periodic stack of 200 to 350 atoms or so, and a charge's images are corrected for in a model of layered dielectrics. Each charge has the lowest form that a search found near that site with the charge kept at the defect. Where a level lies outside the stack's gap, one of its charges is only metastable, and may lie several eV over a form that gives its carrier to the bands. A layer's band edges are calculated apart, in the same functional on a k-mesh, and lined up by the potential at its inner atoms. They are the bulk material's, and lack a thin layer's confinement, though a monolayer's are those of the lone sheet. A crystal's have r²SCAN's shift from spin–orbit coupling, which nothing else has, and a glass's lie in the tails of its bands. Against 10 measured levels of dangling bonds at Si and SiC under SiO₂, HSE06 was 0.58 eV off on average (28% of the gap). That failed our check, as it did no better between like cases than predicting no change. On Si its +1/0 levels were on average 0.31 eV too low (28%), and its 0/−1 levels 0.13 eV too high (12%). On SiC those of a C adatom over a second-layer C, which may not be the measured centre, were 2.01 eV too high (62%). Against 46 measured levels of main-group defects in bulk crystals, placed in the middle of such stacks' channels, HSE06 gave a value for 43, and was 0.13 eV off on average (7% of the gap). That missed our marks, but beat predicting no change between like cases. Against 24 measured levels of transition metals placed likewise, HSE06 was 0.18 eV off on average (13% of the gap). That passed our check. Against 9 measured levels in insulators, which are less surely assigned, HSE06 gave a value for 7, and was 0.54 eV off on average (8% of the insulator's calculated gap), mostly too low. That missed our marks, but beat predicting no change between like cases. Against 36 measured valence offsets at insulators, HSE06 was 0.73 eV off on average (36% of their size), mostly too low. That missed our marks, but beat predicting no change between like cases. HSE06's isotropic hyperfine couplings were a median of 22% from 9 measured ones. That missed our marks, but beat predicting no change between like cases."], "members": [{"member": "a dangling bond on Si, backed by three Si (a centre of the Pb family), 0.8 Å into the Si from interface 1, the upper (110) face of Si under SiO₂ (at H104)", "HSE06": 0.17, "HISS": 0.24, "TASK": -0.08, "r²SCAN": -0.04}, {"member": "a dangling bond on Si, backed by three Si (a centre of the Pb family), 0.9 Å into the Si from interface 1, the upper (110) face of Si under SiO₂ (at H106)", "note": "In charge +1 the atoms ended in different forms in HSE06 and r²SCAN, so part of their difference is one of structure.", "HSE06": 0.32, "HISS": 0.42, "TASK": 0.13, "r²SCAN": 0.08}, {"member": "a dangling bond on Si, backed by three Si (a centre of the Pb family), 0.9 Å into the Si from interface 4, the lower (110) face of Si under SiO₂ (at H109)", "HSE06": 0.19, "HISS": 0.29, "TASK": -0.14, "r²SCAN": -0.06}], "agreement": {"margin": 0.05, "HISS against HSE06": {"on_each_member's_sign": {"agree": 3, "disagree": 0}, "on_each_pair's_order": {"agree": 2, "disagree": 0, "too_close_to_tell": 1}, "mean_difference": 0.09, "mean_absolute_difference_as_percent_of_the_mean_size": 39.7, "mean_absolute_difference_in_changes_between_members_as_percent_of_their_mean_size": 20.0}, "TASK against HSE06": {"on_each_member's_sign": {"agree": 1, "disagree": 2}, "on_each_pair's_order": {"agree": 2, "disagree": 0, "too_close_to_tell": 1}, "mean_difference": -0.257, "mean_absolute_difference_as_percent_of_the_mean_size": 113.2, "mean_absolute_difference_in_changes_between_members_as_percent_of_their_mean_size": 93.3}, "r²SCAN against HSE06": {"on_each_member's_sign": {"agree": 1, "disagree": 1, "too_close_to_tell": 1}, "on_each_pair's_order": {"agree": 2, "disagree": 0, "too_close_to_tell": 1}, "mean_difference": -0.233, "mean_absolute_difference_as_percent_of_the_mean_size": 102.9, "mean_absolute_difference_in_changes_between_members_as_percent_of_their_mean_size": 26.7}}}, {"quantity": "the level 0/−1, in eV over the valence edge of Si", "methods_and_checks": ["Plane-wave PAW DFT, with waves that fade out about a cutoff of 510 eV and end at 561, the one k-point (¼, ¼, ¼) and 0.01 eV of Gaussian smearing. The meta-GGA r²SCAN and the screened hybrid HSE06 each relaxed all the atoms, at a fixed lattice. Each cell is a periodic stack of 200 to 350 atoms or so, and a charge's images are corrected for in a model of layered dielectrics. Each charge has the lowest form that a search found near that site with the charge kept at the defect. Where a level lies outside the stack's gap, one of its charges is only metastable, and may lie several eV over a form that gives its carrier to the bands. A layer's band edges are calculated apart, in the same functional on a k-mesh, and lined up by the potential at its inner atoms. They are the bulk material's, and lack a thin layer's confinement, though a monolayer's are those of the lone sheet. A crystal's have r²SCAN's shift from spin–orbit coupling, which nothing else has, and a glass's lie in the tails of its bands. Against 10 measured levels of dangling bonds at Si and SiC under SiO₂, HSE06 was 0.58 eV off on average (28% of the gap). That failed our check, as it did no better between like cases than predicting no change. On Si its +1/0 levels were on average 0.31 eV too low (28%), and its 0/−1 levels 0.13 eV too high (12%). On SiC those of a C adatom over a second-layer C, which may not be the measured centre, were 2.01 eV too high (62%). Against 46 measured levels of main-group defects in bulk crystals, placed in the middle of such stacks' channels, HSE06 gave a value for 43, and was 0.13 eV off on average (7% of the gap). That missed our marks, but beat predicting no change between like cases. Against 24 measured levels of transition metals placed likewise, HSE06 was 0.18 eV off on average (13% of the gap). That passed our check. Against 9 measured levels in insulators, which are less surely assigned, HSE06 gave a value for 7, and was 0.54 eV off on average (8% of the insulator's calculated gap), mostly too low. That missed our marks, but beat predicting no change between like cases. Against 36 measured valence offsets at insulators, HSE06 was 0.73 eV off on average (36% of their size), mostly too low. That missed our marks, but beat predicting no change between like cases. HSE06's isotropic hyperfine couplings were a median of 22% from 9 measured ones. That missed our marks, but beat predicting no change between like cases."], "members": [{"member": "a dangling bond on Si, backed by three Si (a centre of the Pb family), 0.8 Å into the Si from interface 1, the upper (110) face of Si under SiO₂ (at H104)", "HSE06": 0.9, "HISS": 1.23, "TASK": 0.72, "r²SCAN": 0.66}, {"member": "a dangling bond on Si, backed by three Si (a centre of the Pb family), 0.9 Å into the Si from interface 1, the upper (110) face of Si under SiO₂ (at H106)", "note": "In charge +1 the atoms ended in different forms in HSE06 and r²SCAN, so part of their difference is one of structure.", "HSE06": 1.26, "HISS": 1.59, "TASK": 1.19, "r²SCAN": 1.0}, {"member": "a dangling bond on Si, backed by three Si (a centre of the Pb family), 0.9 Å into the Si from interface 4, the lower (110) face of Si under SiO₂ (at H109)", "HSE06": 1.03, "HISS": 1.38, "TASK": 0.79, "r²SCAN": 0.76}], "agreement": {"margin": 0.05, "HISS against HSE06": {"on_each_member's_sign": {"agree": 3, "disagree": 0}, "on_each_pair's_order": {"agree": 3, "disagree": 0}, "mean_difference": 0.337, "mean_absolute_difference_as_percent_of_the_mean_size": 31.7, "mean_absolute_difference_in_changes_between_members_as_percent_of_their_mean_size": 5.6}, "TASK against HSE06": {"on_each_member's_sign": {"agree": 3, "disagree": 0}, "on_each_pair's_order": {"agree": 3, "disagree": 0}, "mean_difference": -0.163, "mean_absolute_difference_as_percent_of_the_mean_size": 15.4, "mean_absolute_difference_in_changes_between_members_as_percent_of_their_mean_size": 47.2}, "r²SCAN against HSE06": {"on_each_member's_sign": {"agree": 3, "disagree": 0}, "on_each_pair's_order": {"agree": 3, "disagree": 0}, "mean_difference": -0.257, "mean_absolute_difference_as_percent_of_the_mean_size": 24.1, "mean_absolute_difference_in_changes_between_members_as_percent_of_their_mean_size": 8.3}}}, {"quantity": "the formation energy of charge +1, in eV, from the site with its H, with atoms exchanged with their elements and the Fermi level at the valence edge of Si", "methods_and_checks": ["Plane-wave PAW DFT, with waves that fade out about a cutoff of 510 eV and end at 561, the one k-point (¼, ¼, ¼) and 0.01 eV of Gaussian smearing. The meta-GGA r²SCAN and the screened hybrid HSE06 each relaxed all the atoms, at a fixed lattice. Each cell is a periodic stack of 200 to 350 atoms or so, and a charge's images are corrected for in a model of layered dielectrics. Each charge has the lowest form that a search found near that site with the charge kept at the defect. Where a level lies outside the stack's gap, one of its charges is only metastable, and may lie several eV over a form that gives its carrier to the bands. A layer's band edges are calculated apart, in the same functional on a k-mesh, and lined up by the potential at its inner atoms. They are the bulk material's, and lack a thin layer's confinement, though a monolayer's are those of the lone sheet. A crystal's have r²SCAN's shift from spin–orbit coupling, which nothing else has, and a glass's lie in the tails of its bands. Against 10 measured levels of dangling bonds at Si and SiC under SiO₂, HSE06 was 0.58 eV off on average (28% of the gap). That failed our check, as it did no better between like cases than predicting no change. On Si its +1/0 levels were on average 0.31 eV too low (28%), and its 0/−1 levels 0.13 eV too high (12%). On SiC those of a C adatom over a second-layer C, which may not be the measured centre, were 2.01 eV too high (62%). Against 46 measured levels of main-group defects in bulk crystals, placed in the middle of such stacks' channels, HSE06 gave a value for 43, and was 0.13 eV off on average (7% of the gap). That missed our marks, but beat predicting no change between like cases. Against 24 measured levels of transition metals placed likewise, HSE06 was 0.18 eV off on average (13% of the gap). That passed our check. Against 9 measured levels in insulators, which are less surely assigned, HSE06 gave a value for 7, and was 0.54 eV off on average (8% of the insulator's calculated gap), mostly too low. That missed our marks, but beat predicting no change between like cases. Against 36 measured valence offsets at insulators, HSE06 was 0.73 eV off on average (36% of their size), mostly too low. That missed our marks, but beat predicting no change between like cases. HSE06's isotropic hyperfine couplings were a median of 22% from 9 measured ones. That missed our marks, but beat predicting no change between like cases."], "members": [{"member": "a dangling bond on Si, backed by three Si (a centre of the Pb family), 0.8 Å into the Si from interface 1, the upper (110) face of Si under SiO₂ (at H104)", "HSE06": 0.97, "HISS": 0.97, "r²SCAN": 1.13}, {"member": "a dangling bond on Si, backed by three Si (a centre of the Pb family), 0.9 Å into the Si from interface 1, the upper (110) face of Si under SiO₂ (at H106)", "note": "In charge +1 the atoms ended in different forms in HSE06 and r²SCAN, so part of their difference is one of structure.", "HISS": 0.4}, {"member": "a dangling bond on Si, backed by three Si (a centre of the Pb family), 0.9 Å into the Si from interface 4, the lower (110) face of Si under SiO₂ (at H109)", "HSE06": 0.9, "HISS": 0.87, "r²SCAN": 1.11}]}, {"quantity": "the formation energy of charge 0, in eV, from the site with its H, with atoms exchanged with their elements", "methods_and_checks": ["Plane-wave PAW DFT, with waves that fade out about a cutoff of 510 eV and end at 561, the one k-point (¼, ¼, ¼) and 0.01 eV of Gaussian smearing. The meta-GGA r²SCAN and the screened hybrid HSE06 each relaxed all the atoms, at a fixed lattice. Each cell is a periodic stack of 200 to 350 atoms or so, and a charge's images are corrected for in a model of layered dielectrics. Each charge has the lowest form that a search found near that site with the charge kept at the defect. Where a level lies outside the stack's gap, one of its charges is only metastable, and may lie several eV over a form that gives its carrier to the bands. A layer's band edges are calculated apart, in the same functional on a k-mesh, and lined up by the potential at its inner atoms. They are the bulk material's, and lack a thin layer's confinement, though a monolayer's are those of the lone sheet. A crystal's have r²SCAN's shift from spin–orbit coupling, which nothing else has, and a glass's lie in the tails of its bands. Against 10 measured levels of dangling bonds at Si and SiC under SiO₂, HSE06 was 0.58 eV off on average (28% of the gap). That failed our check, as it did no better between like cases than predicting no change. On Si its +1/0 levels were on average 0.31 eV too low (28%), and its 0/−1 levels 0.13 eV too high (12%). On SiC those of a C adatom over a second-layer C, which may not be the measured centre, were 2.01 eV too high (62%). Against 46 measured levels of main-group defects in bulk crystals, placed in the middle of such stacks' channels, HSE06 gave a value for 43, and was 0.13 eV off on average (7% of the gap). That missed our marks, but beat predicting no change between like cases. Against 24 measured levels of transition metals placed likewise, HSE06 was 0.18 eV off on average (13% of the gap). That passed our check. Against 9 measured levels in insulators, which are less surely assigned, HSE06 gave a value for 7, and was 0.54 eV off on average (8% of the insulator's calculated gap), mostly too low. That missed our marks, but beat predicting no change between like cases. Against 36 measured valence offsets at insulators, HSE06 was 0.73 eV off on average (36% of their size), mostly too low. That missed our marks, but beat predicting no change between like cases. HSE06's isotropic hyperfine couplings were a median of 22% from 9 measured ones. That missed our marks, but beat predicting no change between like cases."], "members": [{"member": "a dangling bond on Si, backed by three Si (a centre of the Pb family), 0.8 Å into the Si from interface 1, the upper (110) face of Si under SiO₂ (at H104)", "HSE06": 1.14, "HISS": 1.21, "r²SCAN": 1.09}, {"member": "a dangling bond on Si, backed by three Si (a centre of the Pb family), 0.9 Å into the Si from interface 1, the upper (110) face of Si under SiO₂ (at H106)", "note": "In charge +1 the atoms ended in different forms in HSE06 and r²SCAN, so part of their difference is one of structure.", "HSE06": 0.73, "HISS": 0.81, "r²SCAN": 0.68}, {"member": "a dangling bond on Si, backed by three Si (a centre of the Pb family), 0.9 Å into the Si from interface 4, the lower (110) face of Si under SiO₂ (at H109)", "HSE06": 1.09, "HISS": 1.15, "r²SCAN": 1.05}], "agreement": {"margin": 0.05, "all methods": {"on_each_member's_sign": {"agree": 3, "disagree": 0}, "on_each_pair's_order": {"agree": 2, "disagree": 0, "too_close_to_tell": 1}}, "HISS against HSE06": {"on_each_member's_sign": {"agree": 3, "disagree": 0}, "on_each_pair's_order": {"agree": 2, "disagree": 0, "too_close_to_tell": 1}, "mean_difference": 0.07, "mean_absolute_difference_as_percent_of_the_mean_size": 7.1, "mean_absolute_difference_in_changes_between_members_as_percent_of_their_mean_size": 4.9}, "r²SCAN against HSE06": {"on_each_member's_sign": {"agree": 3, "disagree": 0}, "on_each_pair's_order": {"agree": 2, "disagree": 0, "too_close_to_tell": 1}, "mean_difference": -0.0467, "mean_absolute_difference_as_percent_of_the_mean_size": 4.7, "mean_absolute_difference_in_changes_between_members_as_percent_of_their_mean_size": 2.4}}}, {"quantity": "the formation energy of charge −1, in eV, from the site with its H, with atoms exchanged with their elements and the Fermi level at the valence edge of Si", "methods_and_checks": ["Plane-wave PAW DFT, with waves that fade out about a cutoff of 510 eV and end at 561, the one k-point (¼, ¼, ¼) and 0.01 eV of Gaussian smearing. The meta-GGA r²SCAN and the screened hybrid HSE06 each relaxed all the atoms, at a fixed lattice. Each cell is a periodic stack of 200 to 350 atoms or so, and a charge's images are corrected for in a model of layered dielectrics. Each charge has the lowest form that a search found near that site with the charge kept at the defect. Where a level lies outside the stack's gap, one of its charges is only metastable, and may lie several eV over a form that gives its carrier to the bands. A layer's band edges are calculated apart, in the same functional on a k-mesh, and lined up by the potential at its inner atoms. They are the bulk material's, and lack a thin layer's confinement, though a monolayer's are those of the lone sheet. A crystal's have r²SCAN's shift from spin–orbit coupling, which nothing else has, and a glass's lie in the tails of its bands. Against 10 measured levels of dangling bonds at Si and SiC under SiO₂, HSE06 was 0.58 eV off on average (28% of the gap). That failed our check, as it did no better between like cases than predicting no change. On Si its +1/0 levels were on average 0.31 eV too low (28%), and its 0/−1 levels 0.13 eV too high (12%). On SiC those of a C adatom over a second-layer C, which may not be the measured centre, were 2.01 eV too high (62%). Against 46 measured levels of main-group defects in bulk crystals, placed in the middle of such stacks' channels, HSE06 gave a value for 43, and was 0.13 eV off on average (7% of the gap). That missed our marks, but beat predicting no change between like cases. Against 24 measured levels of transition metals placed likewise, HSE06 was 0.18 eV off on average (13% of the gap). That passed our check. Against 9 measured levels in insulators, which are less surely assigned, HSE06 gave a value for 7, and was 0.54 eV off on average (8% of the insulator's calculated gap), mostly too low. That missed our marks, but beat predicting no change between like cases. Against 36 measured valence offsets at insulators, HSE06 was 0.73 eV off on average (36% of their size), mostly too low. That missed our marks, but beat predicting no change between like cases. HSE06's isotropic hyperfine couplings were a median of 22% from 9 measured ones. That missed our marks, but beat predicting no change between like cases."], "members": [{"member": "a dangling bond on Si, backed by three Si (a centre of the Pb family), 0.8 Å into the Si from interface 1, the upper (110) face of Si under SiO₂ (at H104)", "HSE06": 2.04, "HISS": 2.44, "r²SCAN": 1.74}, {"member": "a dangling bond on Si, backed by three Si (a centre of the Pb family), 0.9 Å into the Si from interface 1, the upper (110) face of Si under SiO₂ (at H106)", "note": "In charge +1 the atoms ended in different forms in HSE06 and r²SCAN, so part of their difference is one of structure.", "HSE06": 1.99, "HISS": 2.41, "r²SCAN": 1.68}, {"member": "a dangling bond on Si, backed by three Si (a centre of the Pb family), 0.9 Å into the Si from interface 4, the lower (110) face of Si under SiO₂ (at H109)", "HSE06": 2.12, "HISS": 2.53, "r²SCAN": 1.81}], "agreement": {"margin": 0.05, "all methods": {"on_each_member's_sign": {"agree": 3, "disagree": 0}, "on_each_pair's_order": {"agree": 2, "disagree": 0, "too_close_to_tell": 1}}, "HISS against HSE06": {"on_each_member's_sign": {"agree": 3, "disagree": 0}, "on_each_pair's_order": {"agree": 2, "disagree": 0, "too_close_to_tell": 1}, "mean_absolute_difference_as_percent_of_the_mean_size": 20.0, "mean_absolute_difference_in_changes_between_members_as_percent_of_their_mean_size": 15.4}, "r²SCAN against HSE06": {"on_each_member's_sign": {"agree": 3, "disagree": 0}, "on_each_pair's_order": {"agree": 2, "disagree": 0, "too_close_to_tell": 1}, "mean_difference": -0.307, "mean_absolute_difference_as_percent_of_the_mean_size": 15.0, "mean_absolute_difference_in_changes_between_members_as_percent_of_their_mean_size": 7.7}}}]}